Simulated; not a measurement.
{"formula": "Cs3Ag2CdF9", "space_group": "P-3m1", "property": "band gap", "method": {"name": "HSE06, without phonons or spin–orbit coupling", "program": "dft", "known_error": "We have no test on such magnets, and in our tests on 44 magnetic insulators of 3d metals HSE06 missed the measured gap by 0.7 eV on average."}, "notes": ["Whether the gap is direct is judged in the zone of the magnetic cell, which is twice as large as the crystal's primitive cell and folds its bands.", "The remaining notes are on the crystal's structure and ground state.", "r²SCAN can choose the wrong magnetic order, or give one to a crystal that really has none."], "caution": "The crystal's structure or ground state is in some doubt; see the notes after the results.", "values": {"band_gap_eV": 0.41, "gap_type": "direct", "least_direct_gap_eV": 0.41, "sizes_of_the_largest_moments_within_atomic_spheres_μB": {"Ag": 0.61, "F": 0.11}}, "structure": {"cell": {"a": 6.287, "c": 7.701}, "sites": [["Cs", "1a", 0, 0, 0], ["Cs", "2d", "1/3", "2/3", 0.3346], ["Ag", "2d", "1/3", "2/3", 0.8371], ["Cd", "1b", 0, 0, 0.5], ["F", "3e", 0.5, 0, 0], ["F", "6i", 0.1661, 0.8339, 0.6681]], "relaxed_in": "r²SCAN", "starting_structure": "a calculated one from the Alexandria database"}, "ground_state": {"method": "r²SCAN", "program": "dft", "energy_above_hull_meV_per_atom": 23, "band_gap_eV": 0.13, "magnetic_order": "antiferromagnetic"}, "notes_on_the_results": {"notes": ["The remaining notes are on the crystal's structure and ground state.", "In its magnetic order, a distortion strains the crystal by up to 1.0% and shifts atoms by up to 0.03 Å, which is averaged out in the structure that is given."]}, "run_times": {"this_property": ["HSE06 single point with band energies, 3 runs (30 atoms, 18 k-points, spin-polarised): from 1.7 min (bands at 5 k-points) to 2.5 min (bands at 7 k-points) on 32 vCPUs (Intel Xeon), summing to 5.9 min.", "PBEsol+U single point, 2 runs (30 atoms, 8 k-points, spin-polarised): 17 to 19 s each on 4 vCPUs (Intel Xeon).", "PBEsol+U search for the lowest filling of the orbitals (30 atoms, 8 k-points, spin-polarised, light settings): 65 s on 4 vCPUs (Intel Xeon).", "Together these used 3.3 vCPU-hours."]}}